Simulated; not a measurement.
{"material": "amorphous In₄₅Sn₃₇Ga₁₈ oxide", "family": "amorphous oxide semiconductors", "design": {"base": "In", "second": "Sn", "second_percent": 37, "third": "Ga", "third_percent": 18, "fourth": null, "fourth_percent": 0}, "nominal_atomic_percent": {"Ga": 6.7, "In": 16.76, "O": 62.76, "Sn": 13.78}, "method": "One cell of this glass, which learned potentials quenched from the melt and DFT then relaxed. One cell's values scatter about the glass's. Springs kept the hot anions from pairing. So fast a quench leaves more disorder than a real glass has, and the composition may really crystallise or unmix. VASP then calculated the cells in r²SCAN+rVV10 at one k-point, without spin. A cell counts as relaxed if no force is over 0.15 eV/Å. A learned potential proposes how the ions follow a strain or a field, and directions in which it slides are pinned. That can leave one cell's modulus a fifth too high. The moduli are Voigt's averages, an upper bound. Neighbours are counted within 1.32 times the cation's usual distance to its three nearest anions, and their means are over the cations. The mean bond length averages each kind of bond's median. The formation energy is from the elements' crystals and molecules, whose runs had their own cutoff and k-meshes, with no correction. The electrons' responses are plain r²SCAN's. ε∞ is from our DFT code, by perturbation theory on a 3×3×3 mesh, with the cells as VASP had relaxed them. The ions' part of κ is VASP's, with Born charges from a finite field at one k-point. The spectrum is VASP's, of independent electrons on a 3×3×3 mesh, with the empty bands raised by HSE06's shift. Tauc's line is fitted where α is 30,000 to 200,000 per cm, and no gap is given where it ends well below the cells' lowest transitions. The index is at 633 nm, from our DFT code's ε∞, with that spectrum's dispersion.", "check_against_measurements": {"summary": "Against measurements on dense films and bulk glasses of oxides and oxynitrides, this method's mean error, and its root-mean-square error in a change, were: density 1% low and 5% (45 cases); Young's modulus 18% low and 21% (29 cases); index 1% high and 3% (34 cases); dielectric constant κ 3% low and 37% (76 cases); Tauc gap 13% low and 23% (31 cases, and 1 with no value). Over amorphous materials of all sorts, they were 1% high and 2% for 50 bond lengths, and 1% high and 13% for 53 coordination numbers. No formation energy or thermal conductivity was compared. Those cases had ε∞ from VASP's finite field at one k-point, so the index and κ with our DFT code's ε∞ haven't been compared with measurements.", "properties": {"density": {"bar": "met", "least_change_taken_as_resolved": "12%"}, "Young's modulus": {"bar": "missed, with an error in a change of 21% (23% among films), against a bar of 11% and 64% for predicting no change", "least_change_taken_as_resolved": "26%"}, "refractive index": {"bar": "missed, with an error in a change of 4.1% among films, against a bar of 3.5% and 19% for predicting no change", "least_change_taken_as_resolved": "7%"}, "dielectric constant κ": {"bar": "missed, with an error in a change of 37% (45% among films), against a bar of 15% and 90% for predicting no change", "least_change_taken_as_resolved": "57%"}, "mean bond length": {"bar": "missed, with an error in a change of 2.7% among films, against a bar of 2% and 22% for predicting no change", "least_change_taken_as_resolved": "4%"}, "mean coordination number": {"bar": "missed, with an error in a change of 13% (15% among films), against a bar of 10% and 69% for predicting no change", "least_change_taken_as_resolved": "17%"}}}, "atoms_in_the_cell": {"Ga": 7, "In": 17, "O": 64, "Sn": 14}, "density_g_per_cm3": 6.402, "youngs_modulus_gpa": 110.05, "mean_coordination": 5.553, "mean_bond_length_angstrom": 2.091, "formation_energy_ev_per_atom": -1.791, "static_dielectric_constant": 13.886, "refractive_index": 2.112, "bulk_modulus_gpa": 99.836, "shear_modulus_gpa": 41.803, "electronic_dielectric_constant": 4.222, "hse06_gap_between_levels_at_gamma_ev": 2.326, "failures": [], "structure_from_the_learned_potential": {"cubic_cell_side_angstrom": 11.011, "positions_angstrom": {"Ga": [[8.783, 6.151, 1.349], [8.695, 1.882, 10.736], [5.885, 1.665, 4.051], [0.485, 7.507, 0.286], [2.659, 9.063, 9.52], [10.897, 10.353, 9.597], [8.195, 10.846, 2.611]], "In": [[1.363, 1.973, 10.04], [4.579, 11.003, 7.343], [11.006, 8.248, 6.693], [5.882, 4.701, 1.977], [3.355, 5.777, 10.277], [0.228, 3.431, 4.604], [1.37, 0.139, 6.551], [8.963, 6.826, 9.093], [3.619, 3.217, 7.582], [8.516, 9.177, 0.314], [5.39, 8.591, 0.6], [5.782, 7.978, 8.519], [3.278, 7.89, 6.122], [7.498, 10.936, 8.67], [9.121, 5.79, 5.552], [10.461, 8.618, 3.611], [0.394, 0.658, 1.933]], "O": [[3.665, 6.421, 4.306], [6.478, 9.662, 7.252], [10.647, 7.046, 4.916], [7.168, 6.418, 4.915], [10.556, 5.928, 0.752], [9.873, 10.145, 2.143], [7.068, 9.516, 1.852], [6.659, 3.201, 3.413], [8.818, 7.406, 2.669], [0.2, 0.817, 8.412], [2.086, 7.553, 10.423], [9.425, 4.311, 4.043], [9.032, 0.016, 10.169], [4.906, 6.953, 6.867], [4.058, 8.853, 2.226], [0.877, 7.981, 2.044], [0.115, 1.751, 5.822], [2.023, 4.013, 6.024], [4.218, 3.719, 2.991], [6.948, 6.133, 8.298], [5.71, 9.225, 4.496], [4.541, 0.683, 3.226], [0.453, 3.388, 8.629], [5.728, 0.95, 8.804], [8.671, 0.324, 6.935], [1.702, 4.257, 10.897], [8.0, 4.524, 1.599], [8.287, 1.411, 1.515], [2.358, 8.548, 4.278], [3.307, 2.162, 9.476], [3.912, 9.058, 8.187], [2.172, 10.766, 2.684], [7.111, 2.9, 10.522], [3.68, 9.988, 10.812], [9.186, 7.465, 7.2], [5.796, 0.881, 5.738], [10.388, 2.625, 0.032], [8.11, 7.161, 10.967], [2.209, 1.965, 1.187], [3.085, 5.922, 1.471], [4.888, 7.149, 10.237], [4.527, 4.076, 0.363], [2.886, 5.006, 8.408], [4.789, 4.08, 5.894], [0.078, 6.073, 9.07], [1.692, 4.227, 3.339], [0.177, 9.845, 5.442], [8.875, 4.831, 9.742], [6.787, 9.284, 9.982], [5.177, 1.186, 0.771], [7.678, 4.256, 6.69], [5.423, 3.729, 8.635], [3.023, 1.368, 6.916], [8.598, 2.317, 8.677], [6.036, 6.824, 2.113], [1.619, 6.982, 6.902], [3.296, 10.074, 5.909], [1.147, 9.503, 8.396], [8.352, 9.313, 4.351], [7.68, 0.872, 4.01], [10.474, 2.134, 3.02], [10.327, 8.653, 10.335], [10.445, 4.398, 6.528], [0.913, 0.086, 10.956]], "Sn": [[8.593, 2.966, 2.835], [10.075, 2.178, 7.41], [1.075, 5.153, 7.534], [3.497, 0.347, 1.281], [2.731, 3.883, 1.591], [5.169, 2.352, 10.209], [3.32, 4.526, 4.589], [6.136, 5.514, 6.401], [2.704, 7.384, 2.717], [7.342, 10.524, 5.611], [3.81, 9.995, 3.97], [10.762, 4.491, 10.332], [6.998, 7.943, 3.505], [7.396, 4.004, 8.73]]}}, "structure_relaxed_by_dft": {"cubic_cell_side_angstrom": 10.996, "positions_angstrom": {"Ga": [[8.777, 6.134, 1.373], [8.686, 1.884, 10.73], [5.849, 1.694, 4.056], [0.492, 7.485, 0.262], [2.667, 9.053, 9.501], [10.884, 10.336, 9.57], [8.174, 10.819, 2.63]], "In": [[1.365, 1.971, 10.021], [4.565, 0.002, 7.333], [0.004, 8.229, 6.677], [5.872, 4.687, 1.963], [3.371, 5.76, 10.253], [0.227, 3.435, 4.592], [1.36, 0.134, 6.531], [8.958, 6.834, 9.097], [3.615, 3.21, 7.56], [8.517, 9.178, 0.325], [5.393, 8.557, 0.605], [5.792, 7.968, 8.5], [3.284, 7.876, 6.114], [7.493, 10.928, 8.668], [9.106, 5.788, 5.538], [10.458, 8.611, 3.606], [0.385, 0.659, 1.915]], "O": [[3.677, 6.415, 4.291], [6.489, 9.655, 7.236], [10.646, 7.029, 4.904], [7.148, 6.413, 4.921], [10.554, 5.908, 0.768], [9.852, 10.12, 2.116], [7.039, 9.497, 1.855], [6.643, 3.224, 3.422], [8.805, 7.388, 2.705], [0.194, 0.818, 8.394], [2.099, 7.531, 10.39], [9.399, 4.302, 4.041], [9.031, 0.016, 10.158], [4.909, 6.934, 6.857], [4.048, 8.832, 2.223], [0.872, 7.974, 2.027], [0.114, 1.753, 5.808], [2.015, 4.012, 6.002], [4.205, 3.686, 2.992], [6.954, 6.118, 8.293], [5.679, 9.201, 4.494], [4.53, 0.679, 3.227], [0.446, 3.383, 8.619], [5.722, 0.948, 8.801], [8.658, 0.365, 6.924], [1.704, 4.248, 10.876], [7.996, 4.497, 1.592], [8.264, 1.399, 1.518], [2.328, 8.527, 4.277], [3.307, 2.139, 9.447], [3.93, 9.05, 8.17], [2.161, 10.757, 2.692], [7.094, 2.907, 10.52], [3.683, 9.967, 10.808], [9.17, 7.466, 7.195], [5.777, 0.895, 5.746], [10.386, 2.615, 0.05], [8.108, 7.158, 10.975], [2.213, 1.961, 1.186], [3.093, 5.914, 1.467], [4.899, 7.131, 10.212], [4.518, 4.067, 0.356], [2.886, 4.989, 8.391], [4.782, 4.063, 5.867], [0.084, 6.073, 9.067], [1.675, 4.246, 3.317], [0.142, 9.842, 5.425], [8.871, 4.83, 9.733], [6.796, 9.268, 9.967], [5.173, 1.201, 0.785], [7.671, 4.223, 6.683], [5.414, 3.729, 8.618], [3.005, 1.373, 6.888], [8.592, 2.318, 8.687], [6.027, 6.804, 2.109], [1.627, 6.966, 6.893], [3.282, 10.062, 5.897], [1.156, 9.489, 8.363], [8.332, 9.333, 4.333], [7.664, 0.905, 4.014], [10.461, 2.121, 3.023], [10.31, 8.631, 10.299], [10.424, 4.404, 6.523], [0.917, 0.077, 10.937]], "Sn": [[8.572, 2.946, 2.844], [10.053, 2.178, 7.395], [1.073, 5.145, 7.528], [3.498, 0.344, 1.286], [2.723, 3.877, 1.587], [5.159, 2.352, 10.198], [3.307, 4.527, 4.572], [6.13, 5.485, 6.399], [2.691, 7.374, 2.708], [7.335, 10.539, 5.607], [3.786, 9.976, 3.96], [10.751, 4.482, 10.325], [6.974, 7.931, 3.511], [7.388, 4.003, 8.728]]}}, "run_times": ["r²SCAN response to a field in our DFT code, 4 runs (102 atoms): 28 to 31 s each on one H100."]}